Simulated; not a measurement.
{"property": "capture of carriers at a defect's level", "host": "4H-SiC", "formula": "SiC", "space_group": "P6_3mc", "defect": "Au on a site of Si", "symbol": "Au_Si", "level": "(+1/0)", "lies_on": "the hexagonal site of Si", "series": ["Capture at the levels of Au_Si in 4H-SiC", "Capture at the (+1/0) level of Au_Si in 4H-SiC, alone and with a neighbouring defect", "Capture at the (+1/0) level of defects on a site of Si in 4H-SiC", "Capture at the (+1/0) level of Au on a group-IV site, in several hosts"], "method": "Every value is calculated by DFT, and not measured, in our plane-wave PAW DFT code. Each is under its method's name: the screened hybrid HSE06; DD-r²SCAN, which is r²SCAN with a share of 1/ε∞ = 0.151 of unscreened exact exchange; the middle-range hybrid HISS; or plain r²SCAN, whose gap is too narrow. The cell has 160 sites, on r²SCAN's lattice, with a shifted 2×2×2 k-mesh and smooth cutoffs centred on 390 eV (HSE06 and HISS) and 420 eV (DD-r²SCAN and r²SCAN). Each charge's start came from a search of many sites, shapes and spins in r²SCAN and HSE06. HSE06 relaxed those starts. To find two states that a downhill path joins, one charge's structure is then given the other charge and relaxed. Each method relaxed both states at those spins, and followed each along the line through the minima, with closed shells kept unpolarised. Lower electronic states were searched for at both minima's structures, and not at the other points. The points take a looser SCF tolerance than the default, which moved a test's energy by under 0.2 meV. Where the carrier leaves its orbital on the defect, the difference of the two curves is extended as a straight line. Levels have Kumagai and Oba's correction (Phys. Rev. B 89, 195205), and count from that method's own band edges. The ions beyond the cell are added, as a second vibration that a point charge displaces, to the relaxation energies, Huang–Rhys factors, light, barriers and cross-sections. Cross-sections follow Alkauskas, Yan and Van de Walle (Phys. Rev. B 90, 075202), on each method's anharmonic curves. All take HSE06's electron–phonon coupling with the bands within 26 meV of the edge, uncorrected for the cell's charge, and a point charge's Sommerfeld factor at HSE06's harmonic mean mass. That analysis is by our own code. There is no spin–orbit coupling, dispersion term, vibrational entropy or narrowing of the gap by vibrations.", "lab_check": {"result": "This kind missed most of the marks that were set before it was compared with measurements. Only its levels passed. The figures are HSE06's, mostly for Si, Ge and GaN, and no gate oxide or silicon nitride was checked.", "levels": "Passed in HSE06 and DD-r²SCAN, and missed in the other two. 55 of 57 were found, and missed by 0.13 eV on average (10% of the gap), and by up to 0.67. DD-r²SCAN's missed by 0.13, HISS's by 0.18 and r²SCAN's by 0.28. Differences within a host missed by 0.14 eV, which is 90% of their mean size, though those over 0.2 eV had the right sign in 93% of pairs. The only three in oxides (Ga₂O₃ and ZnO) were all about 0.4 eV too shallow (34 to 71% of their depth). HSE06's gaps of GaN and AlN are 8% too narrow, and the other hybrids' 5 to 16% too wide. Oxides' gaps may be further off.", "relaxation_energies": "Missed. 20 were too large by 0.17 eV on average (53% of the measured mean), as an offset and not a factor, and the other hybrids' were larger still. In GaN about 0.07 eV of that comes from how the measured ones are defined. Changes within a host were good to 28%, and those over 0.1 eV had the right sign in 96% of pairs. Ten phonon energies were 37% too low, largely as they leave out the ions beyond the cell.", "light": "Missed. All 16 energies were too low, by 0.45 eV on average (17%; DD-r²SCAN's missed by 12% and HISS's by 11%) and by up to 1.3 in ZnO, though changes over 0.2 eV within a host all had the right sign. Ten widths in GaN were within 11% on average, but their order was unreliable.", "cross_sections": "Missed badly. 30 of 44 got a value. The 16 that release under three times their relaxation energy were off by a median factor of 10, and by up to 10⁵. The other 14 were off by a median factor of about 6,000, and by up to 10¹⁰ or more, nearly all too low, as were all 7 at attractive centres.", "barriers": "Missed. The cross-sections' own had a value for only 11, which missed by 0.02 eV on average, or as much as their size. Of the 16 classical barriers on the curves, 8 were under 0.1 eV, and the rest were 0.12 to 2.3 eV. So a high barrier or a small cross-section here doesn't show that the real capture is slow."}, "known_error": "A random sample, of 69 levels of 25 defects, was repeated in HSE06 in a cell about twice as large, at one k-point. In gaps over 2 eV the levels moved by 0.3% of the gap on average, the relaxation energies by 1.5% of their mean and the barriers by 5% of theirs. In narrower gaps those were 1.3%, 7% and 27%, the last mostly in a few cases. Cross-sections typically moved under twofold, but at worst by over 10⁵ (in Ge). By the later, fuller set of those repeats, about one in nine distances between the minima, and one in seven Huang–Rhys factors, moved by 10% or more. Searching 26 crossings in all coordinates changed their barriers by about 20% of their mean, and lowered 5 by over 0.1 eV. In a small cell, VASP's HSE06 repeated 172 sums of the two relaxation energies to 0.3% of their mean in the wider gaps, and to 0.5% in the narrower. In one more it ended in another electronic state, and was 55% higher. A barrier that rests on an extended curve is rough. Searching 47 defects again, with three times the random moves, found a state that was over 0.1 eV lower at 5 of their 154 stable charges (3%), all in oxides.", "definitions": "Q is the mass-weighted distance along the straight line from the higher charge's minimum (x = 0) to the lower's (x = 1). A charge's relaxation energy is its energy at the other's structure above its own minimum. Its phonon energy is from the cell's curvature along Q about that minimum, and its Huang–Rhys factor counts the phonons in its relaxation. A barrier on the curves is the least classical energy at which the two states meet, with the carrier at its band's edge. Tunnelling or a crossing off the line can make a real activation energy far lower, and a repulsive centre's field adds to it. Marcus's is (released − λ)²/4λ, for the mean relaxation energy λ, where the two are within twofold. A capture is inverted if it releases more than the final charge's relaxation energy. Light's energies are vertical ones, between the level and that band's edge. They're given where they lie in the gap and both charges keep the carrier on the defect, and don't show that it glows. A width is at half height, for a Gaussian. It takes one vibration along the line for all those in the cell, and so is narrower than they would give wherever soft and stiff ones both take part. A cross-section is for direct capture by many phonons alone, into one final structure, and is the coefficient over √(3kT/m), with the density-of-states mass. It leaves out capture through excited or hydrogen-like states, other vibrations, Auger capture and light, so a real one can be far larger. The carrier is taken to be in its band, though many oxides trap holes by themselves. A host's atom between the sites, with an empty site beside it, has sometimes just swung aside by about 1 Å, with its bonds whole. A small v is a vacancy.", "band_gap_eV": {"HSE06": 3.14, "DD-r²SCAN": 3.5, "HISS": 3.68, "r²SCAN": 2.61}, "level_above_valence_band_eV": {"HSE06": 0.49, "DD-r²SCAN": 0.59, "HISS": 0.6, "r²SCAN": 0.27}, "distance_between_the_minima_u½Å": {"HSE06": 0.63, "DD-r²SCAN": 0.62, "HISS": 0.69, "r²SCAN": 0.54}, "longest_move_of_an_atom_Å": {"HSE06": 0.05, "DD-r²SCAN": 0.05, "HISS": 0.06, "r²SCAN": 0.04}, "part_of_each_relaxation_energy_from_ions_beyond_the_cell_eV": 0.09, "states": [{"charge": 1, "net_spin_μB": 2, "structure_in_HSE06": "One Au lies on a 4-fold site of Si, with 4 C at 2.09 to 2.13 Å.", "relaxation_energy_eV": {"HSE06": 0.22, "DD-r²SCAN": 0.22, "HISS": 0.25, "r²SCAN": 0.19}, "phonon_energy_meV": {"HSE06": 53, "DD-r²SCAN": 54, "HISS": 53, "r²SCAN": 54}, "Huang_Rhys_factor": {"HSE06": 3.3, "DD-r²SCAN": 3.2, "HISS": 3.8, "r²SCAN": 2.5}}, {"charge": 0, "net_spin_μB": 3, "structure_in_HSE06": "One Au lies on a 4-fold site of Si, with 4 C at 2.12 to 2.13 Å.", "relaxation_energy_eV": {"HSE06": 0.24, "DD-r²SCAN": 0.24, "HISS": 0.27, "r²SCAN": 0.21}, "phonon_energy_meV": {"HSE06": 57, "DD-r²SCAN": 58, "HISS": 56, "r²SCAN": 59}, "Huang_Rhys_factor": {"HSE06": 3.4, "DD-r²SCAN": 3.3, "HISS": 3.9, "r²SCAN": 2.7}}], "electron_capture": {"reaction": "Au_Si(+1) + e⁻ → Au_Si(0)", "centre": "attractive", "energy_released_eV": {"HSE06": 2.65, "DD-r²SCAN": 2.92, "HISS": 3.08, "r²SCAN": 2.34}, "barrier_on_the_curves_eV": {"HSE06": "over 2.5", "DD-r²SCAN": "over 2.5", "HISS": "over 2.5", "r²SCAN": "over 2.5"}, "Marcus's_barrier_eV": {"HSE06": "over 2.5", "DD-r²SCAN": "over 2.5", "HISS": "over 2.5", "r²SCAN": "over 2.5"}, "emitted_light_eV": {"HSE06": 2.42, "DD-r²SCAN": 2.68, "HISS": 2.81, "r²SCAN": 2.13}, "its_width_at_0_K_eV": {"HSE06": 0.33, "DD-r²SCAN": 0.33, "HISS": 0.34, "r²SCAN": 0.32}, "absorbed_light_that_frees_the_carrier_eV": {"HSE06": 2.88, "DD-r²SCAN": 3.14, "HISS": 3.33, "r²SCAN": 2.52}, "doubts_on_the_cross_section": "In HSE06 the capture releases over three times its relaxation energy, where one vibration gives far too little, and other routes usually take over. An attractive centre often captures much faster through its hydrogen-like states.", "direct_multiphonon_cross_section_at_300_K_cm²": {"HSE06": "under 1e-24", "DD-r²SCAN": "under 1e-24", "HISS": "under 1e-24", "r²SCAN": "under 1e-24"}, "in_HSE06": {"coupling_eV_per_u½Å": 0.014, "coupling_taken_at": "Au_Si(0)", "Sommerfeld_factor_at_300_K": 9.5}}, "hole_capture": {"reaction": "Au_Si(0) + h⁺ → Au_Si(+1)", "centre": "neutral", "energy_released_eV": {"HSE06": 0.49, "DD-r²SCAN": 0.59, "HISS": 0.6, "r²SCAN": 0.27}, "barrier_rests_on_an_extended_curve_in": "HSE06, DD-r²SCAN and r²SCAN", "barrier_on_the_curves_eV": {"HSE06": 0.08, "r²SCAN": 0.01}, "Marcus's_barrier_eV": {"HSE06": 0.07, "DD-r²SCAN": 0.14, "HISS": 0.12, "r²SCAN": 0.01}, "emitted_light_eV": {"HSE06": 0.26, "DD-r²SCAN": 0.36, "HISS": 0.35, "r²SCAN": 0.08}, "absorbed_light_that_frees_the_carrier_eV": {"HSE06": 0.72, "DD-r²SCAN": 0.83, "HISS": 0.87, "r²SCAN": 0.48}, "direct_multiphonon_cross_section_at_300_K_cm²": {"HSE06": 1.8e-15, "DD-r²SCAN": 7.1e-16, "HISS": 9.7e-16, "r²SCAN": 3.9e-15}, "its_range_among_the_hybrids_in_decades": 0.4, "in_HSE06": {"coupling_eV_per_u½Å": 0.051, "coupling_taken_at": "Au_Si(+1)", "Sommerfeld_factor_at_300_K": 1.0, "coefficient_at_300_K_cm³_per_s": 1.6e-08, "cross_section_cm²": {"150 K": 2.3e-15, "450 K": 1.8e-15}, "its_activation_energy_near_300_K_eV": 0.0}}, "agreement_between_methods": {"the_level_lies": {"in the gap's lower half": "HSE06, DD-r²SCAN, HISS and r²SCAN"}, "the_lower_barrier_on_the_curves_is": {"the hole's": "HSE06, DD-r²SCAN, HISS and r²SCAN"}, "the_electron's_capture_is": {"inverted": "HSE06, DD-r²SCAN, HISS and r²SCAN"}, "the_hole's_capture_is": {"inverted": "HSE06, DD-r²SCAN, HISS and r²SCAN"}, "range_of_λ_among_the_hybrids_as_percent_of_its_mean": 11}, "atoms_in_HSE06": {"orbital_that_takes_the_carrier": "By Löwdin's projections at x = 0.5 and one k-point, which can make like atoms differ, it has 34% on C1 (mostly p), 18% on Au1 (mostly d), 8% on C2 (mostly p) and 8% on C3 (mostly p), and 6% on the half of the atoms that is furthest from the defect.", "bonds_and_near_distances_that_change_most_Å_from_+1_to_0": ["Si4–C1 1.894 → 1.851", "Si3–C1 1.891 → 1.850", "C2–Si1 1.892 → 1.851", "Si2–C3 1.889 → 1.850", "C1–Au1 2.090 → 2.119", "Si5–C1 1.880 → 1.855"], "columns": "atom | place at x = 0, in Å from the defect's middle | move to x = 1, in Å | moments at x = 0 and 1, in μB | Bader charges likewise", "nearest_atoms": ["Au1 | 0.00 0.00 0.00 | 0.00 0.02 0.00 | 0.44 0.70 | 0.30 0.24", "C1 | 0.00 1.97 -0.70 | 0.00 0.05 0.01 | 0.05 0.30 | -2.04 -2.28", "C2 | -1.74 -0.94 -0.70 | 0.01 -0.04 0.01 | 0.24 0.30 | -2.19 -2.28", "C3 | 1.74 -0.94 -0.70 | -0.01 -0.03 0.01 | 0.25 0.30 | -2.19 -2.28", "C4 | 0.00 0.02 2.13 | 0.00 0.00 0.00 | 0.30 0.30 | -2.24 -2.28", "Si1 | -1.55 -2.67 0.03 | 0.00 0.00 -0.01 | 0.02 0.04 | 2.84 2.86", "Si2 | 1.55 -2.67 0.03 | 0.00 0.00 -0.01 | 0.02 0.04 | 2.84 2.87", "Si3 | -1.58 2.70 0.03 | 0.03 0.01 -0.01 | 0.01 0.04 | 2.85 2.87", "Si4 | 1.58 2.70 0.03 | -0.02 0.01 -0.01 | 0.01 0.04 | 2.85 2.86", "Si5 | 0.00 1.80 -2.58 | 0.00 0.02 0.03 | 0.02 0.04 | 2.87 2.88"]}, "curves_in_HSE06": {"columns": "x | Q in u½Å | the cell's energy in eV above its own minimum, of Au_Si(+1) | of Au_Si(0). Brackets mark a point that the curve leaves out, as one charge's electrons are changing their state there or before it, and a dash one that wasn't obtained.", "points": ["-4.53 | -2.87 | 2.592 | 4.188", "-3.30 | -2.08 | 1.393 | 2.592", "-2.14 | -1.35 | 0.594 | 1.416", "-1.02 | -0.65 | 0.138 | 0.602", "0.00 | 0.00 | 0.000 | 0.151", "0.25 | 0.16 | 0.008 | 0.085", "0.50 | 0.32 | 0.034 | 0.038", "0.75 | 0.47 | 0.076 | 0.010", "1.00 | 0.63 | 0.135 | 0.000", "1.96 | 1.24 | (0.402) | 0.144", "2.95 | 1.86 | – | 0.608", "3.93 | 2.49 | – | 1.409", "4.95 | 3.13 | – | 2.610"]}, "host_crystal": {"primitive_cell_Å": ["3.0779 0.0000 0.0000", "-1.5390 2.6655 0.0000", "0.0000 0.0000 10.0772"], "supercell_matrix": [[0, 4, 0], [2, -1, -1], [-5, -2, 0]], "nearest_image_Å": 12.3, "means_over_directions_in_r²SCAN": {"optical_permittivity": 6.64, "static_permittivity": 10.0, "mean_longitudinal_optical_phonon_meV": 121}, "masses_of_one_band_and_valley_in_HSE06": {"electron": {"density_of_states": 0.35, "harmonic_mean": 0.34}, "hole": {"density_of_states": 1.6, "harmonic_mean": 0.68}}}, "run_times": ["HSE06 relaxation and search for lower electronic states in our DFT code, 3 runs (160 atoms): 20 to 43 s each on one H200.", "HSE06 in our DFT code: both charges' relaxations, the points of both curves, and the searches for lower electronic states (160 atoms): 195 s on one H200.", "HSE06 relaxation of the perfect supercell, and band edges in the primitive cell, in our DFT code (160 atoms): 12 s on one H200.", "HSE06 electron–phonon couplings with the band edges in our DFT code (160 atoms): 125 s on one H100.", "DD-r²SCAN in our DFT code: both charges' relaxations, the points of both curves, and the searches for lower electronic states (160 atoms): 284 s on one H100.", "DD-r²SCAN relaxation of the perfect supercell, and band edges in the primitive cell, in our DFT code (160 atoms): 17 s on one H200.", "HISS in our DFT code: both charges' relaxations, the points of both curves, and the searches for lower electronic states (160 atoms): 255 s on one H100.", "HISS relaxation of the perfect supercell, and band edges in the primitive cell, in our DFT code (160 atoms): 33 s on one H200.", "r²SCAN in our DFT code: both charges' relaxations, the points of both curves, and the searches for lower electronic states (160 atoms): 1,368 s on 32 vCPUs (AMD EPYC).", "r²SCAN relaxation of the perfect supercell, and band edges in the primitive cell, in our DFT code (160 atoms): 19 s on 32 vCPUs (AMD EPYC)."]}